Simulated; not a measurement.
{"formula": "BaSr8Ca4", "space_group": "I4/m", "property": "plasma frequency and Fermi velocity", "method": {"name": "r²SCAN", "program": "The DFT code and BoltzTraP2 26.3.1", "known_error": "In our tests on 28 metals, its plasma frequencies missed the measured ones by 13% in the median and were mostly too high, most of all in the magnets Fe and FeSn, at 1.7 and 2.6 times the measured."}, "caution": "Some of these results are doubtful; see the notes after them.", "structure": {"cell": {"a": 16.875, "c": 4.804}, "sites": [["Ba", "2a", 0, 0, 0], ["Sr", "8h", 0.0843, 0.3864, 0], ["Sr", "8h", 0.3029, 0.5379, 0], ["Ca", "8h", 0.1596, 0.7707, 0]], "relaxed_in": "r²SCAN", "starting_structure": "a calculated one from the Alexandria database"}, "values": {"plasma_frequency_eV": null, "rms_fermi_velocity_1e5_m_per_s": null, "resistivity_times_mean_free_path_1e-16_ohm_m2": null}, "ground_state": {"method": "r²SCAN", "program": "dft", "energy_above_hull_meV_per_atom": 18, "magnetic_order": "none"}, "notes_on_the_results": {"notes": ["The sums over the Fermi surface are at 300 K, without spin–orbit coupling. The plasma frequency is Drude's, unscreened. All electrons are taken to have one mean free path λ, which isn't calculated. Correlations that make electrons heavier are left out. The figures below failed a check, so they are only a guide, and aren't given as values.", "The plasma frequency is 2.13 eV in the ab plane and 2.20 along c, with a root mean square of 2.15. The root-mean-square velocity is 4.59 × 10⁵ m/s. On their own k-mesh, these sums have 0.44 states per eV and atom at the Fermi level.", "The resistivity times λ is 55.9 × 10⁻¹⁶ Ω m² in the ab plane and 64.9 along c, with a harmonic mean of 58.6.", "These figures aren't quite converged: between the two densest k-meshes that were used, the lowest, the middle and the highest plasma frequency differ by 0.09, 0.09 and 0.05 eV, and their root mean square by 3%.", "These figures fail our check of the slopes at some points, where the interpolated ones are about 21% too steep.", "The remaining notes are on the crystal's structure and ground state.", "The crystal's relaxation moved far from the starting structure.", "No moments are counted, by the atomic spheres and the net moment, but the run that gives the ground state's energy is spin-polarised, which the real crystal may not be. Its spin density's absolute value adds up to 0.44 μB per atom. Other results here may be for a state without spin."]}, "run_times": {"this_property": ["r²SCAN single point with band energies, 103 runs (13 atoms): from 10 s (81 k-points, bands at 24 k-points) to 7.5 min (160 k-points, bands at 962 k-points, spin-polarised) on 16 vCPUs (AMD EPYC), summing to 4.9 h.", "BoltzTraP2, band interpolation and Boltzmann transport, 6 runs (13 atoms, 22 bands): from 4 s (24 irreducible k-points) to 67 s (2,639 irreducible k-points) on 4 vCPUs (AMD EPYC), summing to 96 s.", "BoltzTraP2, band interpolation and Boltzmann transport, 2 runs (13 atoms, 22 bands): 5.4 min (7,503 irreducible k-points) and 17 min (15,403 irreducible k-points) on 32 vCPUs (AMD EPYC).", "Together these used 91 vCPU-hours."]}}